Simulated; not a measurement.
{"material": "amorphous SiO₂/largely crystalline HfO₂ with an oxide layer of 75% Ga and 25% Te", "family": "dipole layers between amorphous silica and largely crystalline hafnia", "design": {"dopant": "Te", "codopant": "Ga", "share": 75}, "added_cations_1e14_per_cm2": {"Ga": 5.44, "Te": 1.81}, "method": "Learned potentials made this structure. NEP89 quenched the two films, and PET-MAD relaxed them, and then, with every mass set to 25 u, melted the middle of the stack at 5000 K, held it at 3200 K for 4.5 ps, cooled it to 1400 K in 9 ps and then to 100 K, and relaxed it. r²SCAN at 500 eV (PAW, Γ point, dipole correction) then relaxed it for up to 12 steps, towards 0.12 eV/Å. Atoms tagged 0 stayed where the potentials put them, and those tagged 2 moved as one body. The undoped stacks' and crystalline oxides' values were calculated beforehand in the DFT code, with the same PAW files. A threshold shift is the vacuum step of a blank, which is the same stack with a layer of HfO₂, less this stack's.", "check_against_measurements": "This method missed its check: for six elements, differences between mean shifts were 0.32 V off, where 0.25 was allowed and predicting no change gives 0.44. That supports a large change's direction, and not its size. The other quantities are unchecked. No measured shift was compared for Ga. No measured shift was compared for Te.", "limits": "There is no silicon channel, gate metal or fixed charge, and the layer was put at the interface by hand. The potentials have no explicit long-range electrostatics. PET-MAD's energies favour large dipoles more than r²SCAN's do, so it probably exaggerates differences between layers. The slab's free faces can set its gap. The melt's height is fixed by an assumed volume for each oxide, which the added thickness mostly repeats.", "note": "This is one small glass. Its step scatters from glass to glass by 0.6 to 1.2 V, depending on the layer, so only the mean of many is a prediction. A state's shares are as the DFT code divides it among the atoms, and another division would give other shares.", "zero_of_the_shifts": "The blank only adds HfO₂ to HfO₂, which should shift nothing, yet its vacuum step lies 0.26 ± 0.05 V from that of the stack with no layer, for an unknown cause. So the zero of these shifts is unsure by about that much, and those from the blank were mostly more negative than the measured ones. This layer's mean shift is negative from the blank and positive from the stack with no layer, so the calculation doesn't show which way it moves a threshold.", "threshold_shift_of_all_cells_V": {"mean": -0.071, "standard_error": 0.067, "cells": 128, "mean_from_the_stack_with_no_layer": 0.193}, "r2SCAN": {"vacuum_step_hafnia_less_silica_eV": -1.504, "slab_gap_eV": 3.486, "highest_filled_state_shares": {"Si": 0.0, "O": 0.95, "Hf": 0.03, "Ga": 0.02, "Te": 0.0}, "lowest_empty_state_shares": {"Si": 0.0, "O": 0.41, "Hf": 0.07, "Ga": 0.01, "Te": 0.51}, "threshold_shift_V": -0.039, "largest_force_left_eV_per_angstrom": 0.064, "dopants": {"Ga": {"effective_coordination_number": 4.17, "oxygen_bond_angstrom": 1.87, "share_of_its_oxygens_on_Si": 0.3, "share_of_its_oxygens_on_Hf": 0.74}, "Te": {"effective_coordination_number": 3.37, "oxygen_bond_angstrom": 1.927, "share_of_its_oxygens_on_Si": 0.0, "share_of_its_oxygens_on_Hf": 1.0}}, "Si_O_Si_bridges": 44, "oxygens_on_one_Si": 8, "O_O_bonds": 0}, "structure_from_the_learned_potentials": {"cell_angstrom": [10.5, 10.5, 29.0], "elements": "Si O Si Si Si O O O O Si O O Si O O O O O Si O O Si O O Si Si O Si O Si O O O O Si O O Si O Si O O O Si Si O Si Si Si O Si O O O Si O O O O O O O O Si O O O O O Si O O Hf O Hf O O O O O O Hf O O O Hf Hf O Hf O O Hf Hf Hf O O Hf O Hf O O Hf Hf Hf O Hf O O O Hf O O Hf Hf Hf O O O O O O Hf O O Hf O O O O O O O O O O Hf O O Hf Hf O O O O Ga O Ga O Ga Ga Te Ga Te O O O O O Ga O O O O O O", "tags": "000010011100010000011100110110011101101110000110110000111001101111001000221212122212212122222111211121122122221122122121122111222221111112111111111111111111111111111", "positions_angstrom": [[8.664, 9.329, 6.271], [10.185, 8.838, 6.21], [7.684, 6.596, 6.124], [7.259, 2.282, 8.55], [7.996, 8.834, 11.64], [2.057, 10.131, 6.192], [5.978, 1.662, 7.756], [2.652, 5.593, 11.298], [4.45, 7.385, 11.974], [2.781, 2.373, 9.122], [9.453, 3.037, 5.277], [3.985, 9.291, 7.667], [4.941, 5.082, 6.297], [10.197, 10.458, 9.475], [10.035, 4.465, 7.526], [1.264, 8.725, 8.255], [8.048, 9.364, 7.791], [1.68, 3.224, 8.323], [7.469, 8.053, 8.59], [0.238, 7.213, 18.169], [3.581, 7.302, 9.5], [4.202, 6.903, 16.672], [6.226, 5.941, 5.781], [8.746, 0.332, 5.66], [5.254, 4.349, 9.209], [3.944, 6.395, 10.806], [8.416, 2.32, 7.434], [9.213, 0.809, 10.452], [4.157, 3.177, 9.346], [5.539, 1.998, 6.21], [4.389, 0.881, 5.94], [0.213, 6.084, 12.273], [0.21, 8.099, 10.602], [7.899, 1.432, 9.752], [3.386, 0.126, 6.981], [2.21, 2.043, 10.582], [0.521, 4.854, 9.998], [2.026, 5.938, 6.144], [8.615, 10.324, 11.58], [4.984, 8.93, 11.864], [6.744, 3.706, 9.136], [6.88, 1.986, 5.287], [7.811, 8.13, 5.522], [4.512, 8.522, 8.968], [0.859, 4.606, 8.44], [10.105, 1.95, 11.172], [1.11, 2.127, 11.765], [1.22, 8.806, 6.634], [1.155, 5.045, 11.485], [5.132, 5.343, 10.474], [9.922, 4.499, 5.897], [8.8, 5.603, 5.502], [1.813, 5.718, 7.745], [5.887, 7.891, 8.449], [0.085, 7.676, 12.155], [1.203, 3.657, 12.345], [6.542, 8.931, 12.333], [4.932, 5.23, 7.9], [3.539, 5.602, 5.679], [8.272, 3.704, 17.962], [2.095, 9.814, 10.519], [0.9, 5.006, 5.381], [4.911, 9.404, 10.292], [0.835, 9.298, 9.69], [7.883, 8.149, 10.158], [9.066, 8.052, 12.606], [4.967, 3.49, 5.986], [1.839, 7.519, 5.891], [1.344, 8.394, 13.037], [8.409, 1.913, 5.863], [7.998, 6.759, 7.738], [3.024, 1.074, 8.225], [6.17, 5.26, 22.197], [7.282, 3.51, 21.907], [4.545, 0.053, 19.528], [10.004, 0.008, 21.709], [5.36, 7.454, 17.736], [7.613, 1.761, 23.721], [5.853, 1.903, 19.994], [4.804, 1.757, 23.673], [10.002, 3.503, 21.705], [3.506, 0.007, 23.296], [3.331, 5.375, 19.898], [2.034, 0.006, 21.904], [7.284, 0.012, 21.907], [8.842, 3.863, 15.956], [0.919, 1.757, 22.186], [5.826, 5.441, 20.063], [0.92, 8.757, 22.189], [2.362, 8.758, 23.719], [2.361, 1.76, 23.712], [8.758, 3.507, 23.294], [0.92, 5.256, 22.187], [9.727, 3.382, 19.552], [6.166, 0.039, 18.289], [4.46, 5.4, 16.236], [6.171, 8.761, 22.195], [8.896, 9.711, 17.719], [9.49, 6.915, 19.702], [2.932, 3.562, 18.227], [4.754, 0.01, 21.713], [4.409, 7.088, 19.641], [1.806, 3.993, 15.174], [8.758, 0.01, 23.296], [7.615, 5.258, 23.723], [1.829, 1.787, 18.344], [10.056, 1.758, 23.665], [4.805, 5.259, 23.672], [2.033, 7.007, 21.905], [6.168, 1.76, 22.196], [1.36, 5.15, 16.78], [2.006, 5.731, 14.292], [3.507, 7.006, 23.297], [3.504, 3.507, 23.296], [9.792, 10.419, 19.588], [10.001, 7.006, 21.705], [4.804, 8.757, 23.669], [3.288, 8.862, 19.561], [2.361, 5.257, 23.718], [1.095, 8.104, 15.982], [3.792, 3.066, 14.932], [8.76, 7.008, 23.297], [7.614, 8.764, 23.722], [0.58, 1.712, 20.094], [4.398, 3.57, 19.635], [0.283, 3.035, 17.939], [4.753, 7.008, 21.712], [10.056, 5.255, 23.662], [4.753, 3.508, 21.714], [2.033, 3.509, 21.9], [10.056, 8.753, 23.665], [8.596, 5.092, 20.05], [0.65, 8.759, 20.042], [5.834, 8.665, 20.021], [3.352, 1.684, 19.798], [7.081, 8.655, 18.272], [0.605, 5.155, 19.881], [7.282, 7.011, 21.912], [6.913, 1.967, 18.181], [1.697, 8.702, 18.228], [2.027, 1.906, 16.23], [8.522, 8.766, 19.854], [3.791, 7.884, 15.469], [7.875, 6.775, 18.318], [7.175, 5.111, 18.794], [5.837, 3.823, 18.156], [2.288, 9.995, 12.307], [9.172, 5.774, 15.914], [1.964, 5.151, 18.557], [5.295, 3.815, 15.915], [8.586, 10.224, 15.905], [2.206, 7.508, 14.586], [3.735, 1.152, 15.796], [8.548, 1.57, 19.414], [1.49, 1.028, 12.884], [10.464, 3.381, 14.919], [5.194, 2.003, 16.725], [0.767, 10.483, 18.131], [0.169, 6.563, 16.419], [8.055, 1.472, 16.421], [7.082, 9.151, 16.101], [2.994, 6.932, 17.883], [6.996, 3.882, 15.326], [4.022, 9.827, 12.794], [3.356, 0.176, 17.642]]}, "structure_after_r2SCAN": {"cell_angstrom": [10.5, 10.5, 29.0], "elements": "Si O Si Si Si O O O O Si O O Si O O O O O Si O O Si O O Si Si O Si O Si O O O O Si O O Si O Si O O O Si Si O Si Si Si O Si O O O Si O O O O O O O O Si O O O O O Si O O Hf O Hf O O O O O O Hf O O O Hf Hf O Hf O O Hf Hf Hf O O Hf O Hf O O Hf Hf Hf O Hf O O O Hf O O Hf Hf Hf O O O O O O Hf O O Hf O O O O O O O O O O Hf O O Hf Hf O O O O Ga O Ga O Ga Ga Te Ga Te O O O O O Ga O O O O O O", "tags": "000010011100010000011100110110011101101110000110110000111001101111001000221212122212212122222111211121122122221122122121122111222221111112111111111111111111111111111", "positions_angstrom": [[8.664, 9.329, 6.271], [10.185, 8.838, 6.21], [7.684, 6.596, 6.124], [7.259, 2.282, 8.55], [7.921, 8.885, 11.626], [2.057, 10.131, 6.192], [5.978, 1.662, 7.756], [2.6, 5.65, 11.34], [4.456, 7.411, 11.961], [2.779, 2.372, 9.122], [9.453, 3.037, 5.277], [3.985, 9.291, 7.667], [4.941, 5.082, 6.297], [10.168, 10.5, 9.416], [10.035, 4.465, 7.526], [1.264, 8.725, 8.255], [8.048, 9.364, 7.791], [1.68, 3.224, 8.323], [7.469, 8.053, 8.59], [-0.365, 7.165, 17.952], [3.57, 7.309, 9.503], [3.665, 6.85, 16.501], [6.226, 5.941, 5.781], [8.746, 0.332, 5.66], [5.245, 4.347, 9.211], [3.918, 6.408, 10.816], [8.416, 2.32, 7.434], [9.196, 0.826, 10.424], [4.158, 3.167, 9.34], [5.539, 1.998, 6.21], [4.389, 0.881, 5.94], [0.055, 6.094, 12.142], [0.077, 8.13, 10.513], [7.859, 1.419, 9.756], [3.386, 0.126, 6.981], [2.207, 2.073, 10.596], [0.53, 4.828, 9.995], [2.026, 5.938, 6.144], [8.639, 10.332, 11.565], [4.924, 8.974, 11.855], [6.74, 3.709, 9.133], [6.88, 1.986, 5.287], [7.811, 8.13, 5.522], [4.512, 8.522, 8.968], [0.859, 4.606, 8.44], [10.082, 1.984, 11.118], [1.072, 2.142, 11.738], [1.22, 8.806, 6.634], [1.11, 5.07, 11.492], [5.082, 5.332, 10.482], [9.922, 4.499, 5.897], [8.8, 5.603, 5.502], [1.813, 5.718, 7.745], [5.887, 7.891, 8.449], [-0.066, 7.682, 12.048], [1.137, 3.671, 12.37], [6.481, 9.058, 12.335], [4.932, 5.23, 7.9], [3.539, 5.602, 5.679], [7.671, 3.678, 17.735], [2.025, 9.819, 10.508], [0.9, 5.006, 5.381], [4.873, 9.431, 10.279], [0.778, 9.322, 9.654], [7.814, 8.177, 10.165], [8.942, 8.038, 12.578], [4.967, 3.49, 5.986], [1.839, 7.519, 5.891], [1.166, 8.414, 12.931], [8.409, 1.913, 5.863], [7.998, 6.759, 7.738], [3.024, 1.074, 8.225], [5.507, 5.227, 21.977], [6.619, 3.477, 21.687], [3.923, 0.014, 19.304], [9.34, -0.026, 21.489], [4.788, 7.391, 17.58], [6.95, 1.728, 23.501], [5.217, 1.863, 19.768], [4.141, 1.724, 23.453], [9.339, 3.47, 21.485], [2.843, -0.026, 23.076], [2.702, 5.337, 19.69], [1.371, -0.027, 21.684], [6.62, -0.021, 21.687], [8.288, 3.825, 15.736], [0.255, 1.724, 21.966], [5.207, 5.416, 19.843], [0.257, 8.724, 21.969], [1.699, 8.725, 23.499], [1.698, 1.727, 23.492], [8.095, 3.474, 23.074], [0.257, 5.223, 21.967], [9.105, 3.354, 19.323], [5.558, 0.003, 18.087], [3.932, 5.361, 16.043], [5.508, 8.728, 21.975], [8.307, 9.667, 17.487], [8.868, 6.889, 19.477], [2.317, 3.522, 18.013], [4.091, -0.023, 21.493], [3.778, 7.046, 19.441], [1.252, 3.929, 14.937], [8.094, -0.024, 23.076], [6.952, 5.225, 23.503], [1.212, 1.752, 18.123], [9.393, 1.725, 23.445], [4.141, 5.226, 23.452], [1.369, 6.974, 21.685], [5.505, 1.727, 21.976], [0.75, 5.089, 16.557], [1.587, 5.704, 14.162], [2.844, 6.973, 23.077], [2.841, 3.474, 23.076], [9.173, 10.387, 19.36], [9.338, 6.973, 21.485], [4.141, 8.724, 23.449], [2.658, 8.828, 19.324], [1.698, 5.224, 23.498], [0.555, 8.062, 15.799], [3.242, 3.01, 14.717], [8.097, 6.975, 23.077], [6.951, 8.731, 23.502], [-0.049, 1.679, 19.867], [3.776, 3.526, 19.419], [-0.345, 2.987, 17.703], [4.09, 6.975, 21.492], [9.393, 5.222, 23.442], [4.09, 3.474, 21.494], [1.37, 3.476, 21.68], [9.393, 8.72, 23.445], [7.972, 5.059, 19.835], [0.006, 8.717, 19.815], [5.192, 8.644, 19.818], [2.72, 1.643, 19.584], [6.469, 8.627, 18.076], [-0.013, 5.109, 19.654], [6.619, 6.978, 21.692], [6.301, 1.93, 17.954], [1.08, 8.662, 18.0], [1.459, 1.894, 16.009], [7.89, 8.738, 19.638], [3.324, 7.894, 15.332], [7.275, 6.747, 18.1], [6.56, 5.086, 18.571], [5.235, 3.779, 17.964], [2.196, 9.988, 12.284], [8.59, 5.737, 15.694], [1.35, 5.111, 18.332], [4.736, 3.771, 15.686], [7.962, 10.165, 15.688], [1.763, 7.463, 14.495], [3.154, 1.124, 15.576], [7.929, 1.534, 19.183], [1.404, 1.033, 12.862], [9.904, 3.361, 14.663], [4.613, 1.959, 16.5], [0.167, 10.443, 17.91], [-0.406, 6.516, 16.205], [7.477, 1.413, 16.208], [6.457, 9.116, 15.91], [2.409, 6.877, 17.655], [6.442, 3.812, 15.12], [3.932, 9.856, 12.763], [2.762, 0.174, 17.409]]}, "run_times": ["melt and quench of 2 cells with the learned potential PET-MAD, 64 runs (165 atoms): 2,039 to 6,008 s each on 4 vCPUs (AMD EPYC, Intel Xeon).", "r²SCAN relaxation, 128 runs (165 atoms): 120 to 684 s each on 16 vCPUs (AMD EPYC, Intel Xeon).", "HSE06 single point, 4 runs (165 atoms): 611 to 783 s each on 16 vCPUs (AMD EPYC)."]}